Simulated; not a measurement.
{"formula": "ScCu4Ga", "space_group": "F-43m", "property": "Bader charges", "method": {"name": "r²SCAN, with Bader's analysis of the density", "program": "our DFT code", "known_error": "In our tests on over 100 crystals, our DFT code's and VASP's mean charges of an element differed by 0.01 e in the median, and by about 0.3 e at most, in perchlorates, where our DFT code's match a calculation with all the electrons."}, "notes": ["A Bader charge is not an oxidation state: in a salt it's usually smaller, and in an alloy it also counts how the atoms share the space.", "Our own script averages the atoms' charges, and gives any maximum of the density on a bond between two like atoms of a non-metal or metalloid to those atoms.", "Electrons between the atoms, as in an electride, count as an atom's unless the density has a maximum there."], "values": {"mean_charges_e": {"Sc": 1.59, "Cu": -0.35, "Ga": -0.21}, "mean_basin_volumes_Å3": {"Sc": 10.7, "Cu": 13.4, "Ga": 17.2}}, "structure": {"cell": {"a": 6.88}, "sites": [["Sc", "4a", 0, 0, 0], ["Cu", "16e", 0.6248, 0.6248, 0.6248], ["Ga", "4c", 0.25, 0.25, 0.25]], "relaxed_in": "r²SCAN", "starting_structure": "a calculated one from the Alexandria database"}, "ground_state": {"method": "r²SCAN", "program": "our DFT code", "energy_above_hull_meV_per_atom": 0, "magnetic_order": "none"}, "run_times": {"this_property": ["Our DFT code, r²SCAN single point with Bader charges (6 atoms, 10×10×10 k-mesh): 12 s on 4 vCPUs (AMD EPYC)."]}}